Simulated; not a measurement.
{"formula": "Ba6AmCl2F12", "space_group": "P-6", "property": "magnetic ground state among collinear orders", "method": {"name": "r²SCAN", "program": "dft", "known_error": "On compounds of Ce, Yb and the actinides in our tests, it told rightly whether a magnet has a net moment or is an antiferromagnet in 29 of 41, and gave moments to 30 of 43 that have no magnetic order."}, "notes": ["The moments are spins alone, and a site's is that within a sphere whose radius is about 0.4 of its atom's shortest bond.", "The values with spin–orbit coupling rest on a further run, with no atom moved and the spins started along c. All the others leave it out.", "Nearly all the compounds of Am from which the hull is built are copies of like elements' compounds, so a missing competing phase is likelier than usual.", "In our tests against measurement, r²SCAN bound trivalent americium too weakly, by about 0.8 eV for each Am atom, and tetravalent by 0.4. So it can make americium divalent where it really isn't.", "r²SCAN puts the filled 5f levels of americium too high and the empty ones too low, so the real gap may be much wider than r²SCAN's, as it was by 1.5 to 2 eV in our tests of three dioxides.", "With spin–orbit coupling a gap in r²SCAN is usually too narrow, so it needn't be nearer the real one than the gap without."], "caution": "Some of these results are doubtful; see the notes after them.", "structure": {"cell": {"a": 10.538, "c": 4.159}, "sites": [["Ba", "3j", 0.4042, 0.1094, 0], ["Ba", "3k", 0.1111, 0.7127, 0.5], ["Am", "1a", 0, 0, 0], ["Cl", "1c", "1/3", "2/3", 0], ["Cl", "1f", "2/3", "1/3", 0.5], ["F", "3j", 0.1199, 0.2648, 0], ["F", "3j", 0.4327, 0.3714, 0], ["F", "3k", 0.0504, 0.4343, 0.5], ["F", "3k", 0.2067, 0.111, 0.5]], "relaxed_in": "r²SCAN", "starting_structure": "a guess, made by putting other elements into another crystal's structure, with its cell estimated from like compounds, by learned potentials and a fit to DFT's volumes"}, "values": {"magnetic_order": "ferromagnetic", "kind_of_order_is_decided_in_this_method": false, "net_moment_μB_per_formula_unit": 7.0, "magnetisation_T": 0.2, "site_moments_μB": {"Am": 6.19}, "with_spin_orbit": {"sizes_of_spin_moments_μB": {"Am": 6.02}, "net_spin_moment_μB_per_formula_unit": 6.87}, "without_it_on_the_same_k_points": {"sizes_of_spin_moments_μB": {"Am": 6.19}, "net_spin_moment_μB_per_formula_unit": 7.0}, "list_of_orders": [{"order": "spins opposed in all of the Am–Am pairs at 4.16 Å and 2/3 at 10.54 Å", "energy_meV_per_magnetic_atom": -0.7}, {"order": "spins opposed in all of the Am–Am pairs at 4.16 Å and none at 10.54 Å", "energy_meV_per_magnetic_atom": -0.7}, {"order": "parallel spins", "energy_meV_per_magnetic_atom": 0}, {"order": "spins opposed in none of the Am–Am pairs at 4.16 Å and 2/3 at 10.54 Å", "energy_meV_per_magnetic_atom": 0.1}]}, "ground_state": {"method": "r²SCAN", "program": "dft", "energy_above_hull_meV_per_atom": 6}, "notes_on_the_results": {"notes": ["By their coarse meshes of k-points, the list's energies can be several meV off.", "The lowest orders that were compared lie within 1 meV per magnetic atom of each other, so in this method the crystal would order only below about 10 K, if at all, unless other pairs of spins couple more strongly.", "The magnetic order is undecided, since the lowest states are too close to rank with confidence. One of them has opposed spins and no net moment, and the values are for another.", "No state is clearly lower than this one, of those found from four collinear starts. The list's distances and energies, per Am, are from rougher runs with fewer k-points, on the structure relaxed from parallel spins. With the full k-points, and relaxed only where that promised a gain, the best other state lies 0.7 meV per Am lower. That is so slight that parallel spins are shown by convention. The gap depends on the order: in r²SCAN and on the same k-points, another state, with opposed spins and no net moment, has a gap that is 0.11 eV wider."]}}